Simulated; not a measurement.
{"formula": "AgBi3O2(PO4)2", "space_group": "P1", "property": "Seebeck coefficient against doping and temperature", "of": {"carriers": "electrons"}, "method": {"name": "Boltzmann equation at a constant relaxation time, on HSE06's bands with spin–orbit coupling, as our own script fitted them to its levels and r²SCAN's", "program": "The DFT code and BoltzTraP2 26.3.1", "known_error": "In our only tests with gaps over 1 eV in r²SCAN, on three oxides and TiCoSb, whose gaps reach 2.2 eV, it fell short of all 14 measured coefficients, typically by a third."}, "notes": ["BoltzTraP2 interpolated the bands from 470 k-points that symmetry leaves distinct, and misses further points near the edges by about 1 meV.", "Each mass is that of one parabolic band with as many electrons and the same conductivity or Seebeck coefficient.", "The values without an axis are for grains of all orientations side by side. In so low a symmetry the axes are the conductivity's principal ones, which are found anew at each doping and temperature.", "While one sign of carrier conducts, the coefficient depends on how the relaxation time changes with energy, and not on its length. The second set of values has scattering in proportion to the density of states, which in doped crystals missed measurements by more, nearly always falling short, and sometimes had the wrong sign.", "The highest power factor is sought among the dopings of 10¹⁷ to 10²¹ per cm³ that give the coefficient the carriers' own sign, and leave the Fermi level within 0.5 eV of the gap.", "Doping only moves the Fermi level in the static crystal's bands, which is crude at 10²¹ per cm³. Phonon drag and polarons are left out, and whether the crystal can be so doped or so heated isn't calculated.", "The remaining notes are on the crystal's structure and ground state.", "r²SCAN puts Cu's and Ag's filled d levels too high, so such a compound's gap is typically 0.8 to 1.5 eV too narrow, and can close.", "With spin–orbit coupling a gap in r²SCAN is usually too narrow, so it needn't be nearer the real one than the gap without."], "structure": {"cell": {"a": 5.673, "b": 6.636, "c": 6.885, "alpha": 105.64, "beta": 109.56, "gamma": 99.34}, "sites": [["Ag", "1a", 0, 0, 0], ["Bi", "1a", 0.18, 0.5857, 0.072], ["Bi", "1a", 0.4304, 0.1922, 0.7336], ["Bi", "1a", 0.7499, 0.4104, 0.327], ["P", "1a", 0.3911, 0.6506, 0.6555], ["P", "1a", 0.8098, 0.9665, 0.4295], ["O", "1a", 0.2112, 0.6411, 0.4251], ["O", "1a", 0.2132, 0.5123, 0.7303], ["O", "1a", 0.3527, 0.3189, 0.064], ["O", "1a", 0.5036, 0.8876, 0.8157], ["O", "1a", 0.5965, 0.0818, 0.4408], ["O", "1a", 0.6054, 0.5406, 0.6436], ["O", "1a", 0.6696, 0.7254, 0.2754], ["O", "1a", 0.8249, 0.3502, 0.0138], ["O", "1a", 0.9751, 0.0839, 0.3334], ["O", "1a", 0.9912, 0.9746, 0.6555]], "relaxed_in": "r²SCAN", "starting_structure": "a guess, made by putting other elements into another crystal's structure, and relaxing or resizing it with learned potentials"}, "values": {"net_doping_per_cm3": [1e+18, 1e+19, 1e+20, 1e+21], "seebeck_coefficient_microvolt_per_K": {"300 K": [-607, -410, -219, -65], "600 K": [-689, -491, -294, -111], "900 K": [-728, -529, -332, -138]}, "seebeck_coefficient_with_scattering_by_density_of_states_microvolt_per_K": {"300 K": [-555, -359, -182, -44], "600 K": [-653, -456, -262, -87], "900 K": [-700, -502, -305, -120]}, "seebeck_coefficient_by_axis_microvolt_per_K": {"best conducting": {"300 K": [-604, -407, -217, -76], "600 K": [-697, -499, -304, -127], "900 K": [-742, -544, -347, -154]}, "second": {"300 K": [-615, -417, -225, -50], "600 K": [-680, -481, -283, -84], "900 K": [-706, -507, -308, -106]}, "third": {"300 K": [-591, -393, -201, -54], "600 K": [-669, -471, -274, -97], "900 K": [-708, -510, -313, -122]}}, "conductivity_over_relaxation_time_1e18_per_ohm_m_s": {"300 K": [0.013, 0.13, 1.3, 12], "600 K": [0.012, 0.12, 1.2, 11], "900 K": [0.011, 0.11, 1.1, 10]}, "conductivity_over_relaxation_time_by_axis_1e18_per_ohm_m_s": {"best conducting": {"300 K": [0.022, 0.22, 2.1, 20], "600 K": [0.021, 0.2, 2.0, 21], "900 K": [0.02, 0.2, 2.0, 20]}, "second": {"300 K": [0.015, 0.15, 1.5, 13], "600 K": [0.014, 0.14, 1.4, 11], "900 K": [0.012, 0.12, 1.2, 9.7]}, "third": {"300 K": [0.0026, 0.025, 0.24, 1.6], "600 K": [0.002, 0.02, 0.19, 1.5], "900 K": [0.0017, 0.017, 0.17, 1.4]}}, "fermi_level_above_the_conduction_band_bottom_eV": {"300 K": [-0.12, -0.06, 0.01, 0.14], "600 K": [-0.29, -0.17, -0.05, 0.13], "900 K": [-0.48, -0.31, -0.12, 0.1]}, "conductivity_mass_in_electron_masses": {"300 K": [2.1, 2.1, 2.2, 2.4], "600 K": [2.3, 2.3, 2.3, 2.5], "900 K": [2.5, 2.5, 2.5, 2.7]}, "seebeck_mass_in_electron_masses": {"300 K": [2.4, 2.4, 2.4, 2.2], "600 K": [2.3, 2.3, 2.3, 2.0], "900 K": [2.0, 2.0, 2.0, 1.8]}, "highest_power_factor_over_relaxation_time_1e10_W_per_m_K2_s": {"300 K": 7.0, "600 K": 15, "900 K": 21}, "doping_at_that_power_factor_per_cm3": {"300 K": 2e+20, "600 K": 5e+20, "900 K": 6e+20}, "seebeck_coefficient_at_that_power_factor_microvolt_per_K": {"300 K": -152, "600 K": -160, "900 K": -176}, "gap_of_these_bands_eV": 3.23}, "ground_state": {"method": "r²SCAN", "program": "dft", "energy_above_hull_meV_per_atom": 5, "magnetic_order": "none"}, "notes_on_the_results": {"notes": ["The bands are r²SCAN's, corrected by a fit to HSE06's own levels at 40 k-points. Near the edges the fit misses a point that is left out of it by about 4 meV, on average.", "The bands have a gap of 3.23 eV, against a gap of 2.20 eV in r²SCAN with spin–orbit coupling.", "Within 0.3 eV of their bottom, the conduction bands have minima at a point near k = (0.08, 0.43, −0.38) (2 valleys, in one spin–orbit branch). Here k is in the reciprocal axes of the conventional cell. Valleys with a barrier of under 15 meV between them count as one. Where the coupling parts the spins, a valley that is named for a point may lie beside it."]}, "run_times": {"this_property": ["r²SCAN+SOC single point with band energies, 8 runs (16 atoms, 48 k-points): from 25 s (bands at 10 k-points) to 79 s (bands at 103 k-points) on 16 vCPUs (AMD EPYC), summing to 7.0 min.", "Gaussian-process model of a hybrid's correction to the bands, 3 runs: 3 to 5 s each on 4 vCPUs (AMD EPYC), summing to 11 s.", "HSE06+SOC single point with band energies, 2 runs (16 atoms, 18 k-points, light settings): 2.9 min (bands at 12 k-points) and 3.2 min (bands at 18 k-points) on 16 vCPUs (AMD EPYC).", "BoltzTraP2, band interpolation and Boltzmann transport (16 atoms, 16 bands, 470 irreducible k-points): 13 s on 4 vCPUs (AMD EPYC).", "BoltzTraP2, band interpolation and search for valleys (16 atoms, 16 bands, 470 irreducible k-points): 7 s on 4 vCPUs (AMD EPYC).", "Together these used 3.5 vCPU-hours."]}}